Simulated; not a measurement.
{"formula": "La2PdTe3", "space_group": "Pnma", "property": "effective masses", "method": {"name": "r²SCAN+rVV10 without spin–orbit coupling or phonons, as the bare bands' conductivity masses, averaged over each edge's carriers at 300 K", "program": "The DFT code and BoltzTraP2 26.3.1", "known_error": "In our tests against HSE06 with spin–orbit coupling, r²SCAN's mean masses were 8% off for the electrons of 12 semiconductors and 13% off for the holes of nine, which were mostly too light."}, "notes": ["A carrier's mass is the harmonic mean over directions.", "The distance to the next band is the least at one k-point, among the states within 0.1 eV of the edge.", "Spin–orbit coupling on its heavy atoms can change the masses markedly.", "Coordinates of k are in the reciprocal axes of the conventional cell.", "The remaining notes are on the crystal's structure and ground state.", "Without spin–orbit coupling, a narrow gap in r²SCAN+rVV10 of a compound of Sb, Te, Hg or Tl can be too wide as well as too narrow."], "caution": "The crystal's structure or ground state is in some doubt; see the notes after the results.", "structure": {"cell": {"a": 12.675, "b": 4.507, "c": 12.312}, "sites": [["La", "4c", 0.031, 0.25, 0.1867], ["La", "4c", 0.2002, 0.25, 0.4903], ["Pd", "4c", 0.2866, 0.25, 0.7531], ["Te", "4c", 0.1171, 0.25, 0.9355], ["Te", "4c", 0.2975, 0.25, 0.1841], ["Te", "4c", 0.4575, 0.25, 0.8785]], "relaxed_in": "r²SCAN+rVV10", "starting_structure": "a calculated one from the Alexandria database"}, "values": {"electron_mass_mₑ": 0.74, "electron_masses_by_direction_mₑ": {"along c": 0.55, "along a": 0.76, "along b": 1.1}, "electron_density_of_states_mass_mₑ": 1.1, "effective_density_of_conduction_states_at_300_K_per_cm3": 3.1e+19, "conduction_bottom_at": "near k = (0, 0, 0.3)", "distance_to_the_next_conduction_band_eV": 0.0, "hole_mass_mₑ": 0.53, "hole_masses_by_direction_mₑ": {"along b": 0.26, "along a": 0.63, "along c": 4.3}, "hole_density_of_states_mass_mₑ": 0.97, "effective_density_of_valence_states_at_300_K_per_cm3": 2.4e+19, "valence_top_at": "Γ", "distance_to_the_next_valence_band_eV": 0.0}, "ground_state": {"method": "r²SCAN+rVV10", "program": "dft", "energy_above_hull_meV_per_atom": 0, "magnetic_order": "none"}, "notes_on_the_results": {"notes": ["The remaining notes are on the crystal's structure and ground state.", "The ground state's band edges weren't searched for again with spin–orbit coupling, so its gap with that may be too wide."]}, "run_times": {"this_property": ["r²SCAN+rVV10 single point with band energies, 7 runs (24 atoms, 32 k-points): from 8 s (bands at 1 k-point) to 2.3 min (bands at 320 k-points) on 16 vCPUs, summing to 8.4 min.", "BoltzTraP2, band interpolation and Boltzmann transport (24 atoms, 10 bands, 533 irreducible k-points): 10 s on 4 vCPUs (AMD EPYC).", "Together these used 2.3 vCPU-hours."]}}